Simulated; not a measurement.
{"fragment": "BH2", "formula": "BH2", "covered_by": "Me-amd*, 5 in the cell, or 3.1 a nm²", "abbreviations": {"Me-amd": "N,N'-dimethylacetamidinate, C4H9N2"}, "face": "Ru(0001)", "about": "Part of a network of reactions for the thermal atomic layer deposition of Ru on itself. The slab was cut from the crystal at rev-vdW-DF2's lattice (a = 2.711, c = 4.276 Å), and is 6.4 Å thick, with its lowest 50% of atoms held. In rev-vdW-DF2's tests of this slab with Cl, CO and an adatom, a finer k-mesh than the energies' moved an energy of adsorption by up to 0.01 eV (0.5%), a wider cell (where the site was the same) by 0.01 eV (0.6%), and more held layers by 0.07 eV (3.3%), where the percentages are of those energies' mean size.", "method": "Plane-wave PAW DFT in our DFT code. rev-vdW-DF2 made the structures and vibrations, from starts that learned potentials proposed, and r²SCAN+rVV10, optB88-vdW and RPBE are single points on those structures. optB88-vdW is close kin to rev-vdW-DF2, so their agreement shows little. RPBE has no dispersion, so it binds large fragments too weakly, to the slab and to each other. A star marks what is adsorbed. Energies are electronic, with no zero-point energy unless they say so. PET-MAD ran with D3 dispersion. The slab is Ru100, with its lowest 50 atoms held, in a cell of 1.59 nm² by 25 Å, with a dipole correction. Its k-mesh is 2×2 shifted for structures and 3×3 shifted for energies, which are extrapolated from a Gaussian smearing of 0.2 eV. Each energy had a search for lower electronic states. rev-vdW-DF2's also tested for a magnet, and the other methods have spin only where it found one. In a bond or a structure the slab's atoms are marked (s) and the layer's (l), and z is from the slab's highest atom under the layer alone. Atoms count as bonded within 1.22 times the sum of their covalent radii plus 0.1 Å, and hollows of different stacking aren't told apart. Wavenumbers are with the slab held still, so by the reduced mass the stretch of a bond to one of its atoms is too low, by up to about half where that atom is much the lighter. The layer is held still too, so the stretch of a heavy atom's bond to one of its light atoms can be several times too low. The layer's copies are spectators, and whatever the equation names is added to them. Every structure has that same count, which stay whole on the slab but are arranged anew, and its energy is taken against the layer alone, as its own search arranged it, which needn't be the lowest way. What is added can squeeze the spectators into the rest of a small cell, which can cost more than on a wide face at this coverage. Only a metal atom that is added, bare or in a complex, may bond to spectators, and not if one of its ligands is their like. Any other bond to one counts as another species, and so as another step. Whether such a layer would form, or last at a process's temperature, isn't tested here.", "the_layer_alone_in_rev-vdW-DF2": {"copies_by_their_bonds": {"N to 1 Ru (×2)": 3, "N to 1 Ru; N to 2 Ru": 2}}, "known_errors": ["Against 9 binding energies of H, O and small molecules on Ru, Rh and Ir, derived from measurements, the mean absolute error was 0.33 eV (29% of the mean size) in rev-vdW-DF2, 0.49 (43%) in r²SCAN+rVV10, 0.33 (29%) in optB88-vdW and 0.29 (25%) in RPBE. In rev-vdW-DF2, all of them were too strong. RPBE's error is mostly that of NH₃ and two alkanes, which it binds too weakly or not at all. In rev-vdW-DF2, 7 differences between them of over 0.2 eV (0.61 on average) were 25% off, and 100% had the right sign. So rev-vdW-DF2 missed our pass mark (0.2 eV and 25%, with differences under 50% off and 85% right in sign). Trends between faces are barely tested. No measured case had a halogen, a precursor or a large ligand, or was on Mo or a compound.", "That check is of clean faces. Among spectators only two values were checked, water's binding among O on Ru and CO's barrier to burning among O on Rh (with 0.44 of a layer, against the measured 0.5), and the mean absolute error was 0.18 eV (20% of the mean size) in rev-vdW-DF2, 0.33 (37%) in r²SCAN+rVV10, 0.18 (21%) in optB88-vdW and 0.27 (30%) in RPBE. These are too few for a pass.", "A lower arrangement may exist. A fragment that is no step's reactant has seldom had such a start.", "Of 161 random states and tops on covered faces, a search twice as long from another seed found one lower by over 0.1 eV for 29 (18%), by 1.12 eV at most, and only a higher one for 25. It found one for 1 of the 2 that had none.", "In 14 random cases with no spin in the narrower cells, VASP's r²SCAN+rVV10 gave the saddles' heights over their two ends within 0.008 eV of this program's on average (1.0% of their mean size), and 0.04 eV at worst."], "search": "The learned potential PET-MAD relaxed 73 starts, and then 32 changes to the lowest. Some were set aside, as a spectator broke up (23 starts); it bonded to a spectator (6 starts). Another learned potential relaxed the lowest again. DFT relaxed 4 of the proposed structures.", "reaction": "BH3(g) → BH2* + 0.5 H2(g)", "its_energy_eV": {"covered": {"rev-vdW-DF2": -2.04, "r²SCAN+rVV10": -2.21, "optB88-vdW": -1.91, "RPBE": -1.36, "range": "0.85 eV, 45% of their mean size (0.30 eV without RPBE)", "signs": "agree"}, "clean": {"rev-vdW-DF2": -2.3, "r²SCAN+rVV10": -2.56, "optB88-vdW": -2.09, "RPBE": -1.78}}, "rise_from_the_clean_face_eV": {"rev-vdW-DF2": 0.26, "r²SCAN+rVV10": 0.34, "optB88-vdW": 0.19, "RPBE": 0.42, "range": "0.23 eV, 76% of their mean size (0.15 eV without RPBE)", "signs": "agree"}, "in_rev-vdW-DF2": {"bonded": "B to 3 Ru; H to 1 Ru", "bonded_on_the_clean_face": "B to 3 Ru; H to 1 Ru (×2)", "bonds_to_the_slab_Å": {"B1–Ru(s)": [2.12, 2.16, 2.25], "H3–Ru(s)": [1.73]}, "own_bonds_Å": {"B1–H2": 1.22, "B1–H3": 1.36}, "bader_charge_e": -0.27, "bader_charges_e": {"B1": 0.72, "H2": -0.59, "H3": -0.39}, "work_function_eV": {"the_layer_alone": 2.63, "with_it": 2.73}, "wavenumbers_cm-1": "257 347 498 547 646 701 1411 1757 2398", "to_the_nearest_spectators_Å": ["H3–H(l) 2.03", "H2–H(l) 2.21", "B1–N(l) 3.04"], "structure_Å": "B1 0.00 0.00 1.49; H2 -0.32 -0.08 2.66; H3 1.28 0.42 1.64; Ru(s) 0.02 -1.76 0.08; Ru(s) -1.30 0.58 -0.08; Ru(s) 1.38 0.58 -0.08; H(l) 2.13 1.26 3.28; H(l) -2.28 -1.03 3.00; N(l) 0.72 -2.93 1.85"}, "notes": ["Some of the clean face's values are from a cell of another width."], "run_times": ["a search for a fragment's layers with the learned potential PET-MAD (220 atoms): 5,787 s on 16 vCPUs (AMD EPYC).", "anneals by molecular dynamics, and relaxations with a learned potential, and not DFT (175 atoms): 136 s on one shared H100.", "relaxations with a learned potential, and not DFT, 2 runs (175 to 178 atoms): 2 to 3 s each on one shared H100.", "rev-vdW-DF2 relaxation of a slab in our DFT code, 8 runs (175 to 178 atoms): 212 to 1,763 s each on 16 vCPUs (AMD EPYC, Intel Xeon).", "rev-vdW-DF2 single point on a slab in our DFT code, with a search for lower electronic states, 3 runs (175 to 178 atoms): 58 to 1,143 s each on 16 vCPUs (AMD EPYC).", "a search for a fragment's poses with the learned potential PET-MAD (103 atoms): 123 s on 16 vCPUs (AMD EPYC).", "a search for a fragment's poses among spectators with the learned potential PET-MAD (178 atoms): 1,046 s on 16 vCPUs (AMD EPYC).", "r²SCAN+rVV10 single point on a slab in our DFT code, with a search for lower electronic states, 2 runs (175 to 178 atoms): 311 to 794 s each on 16 vCPUs (AMD EPYC, Intel Xeon).", "optB88-vdW single point on a slab in our DFT code, with a search for lower electronic states, 2 runs (175 to 178 atoms): 117 to 127 s each on 16 vCPUs (AMD EPYC, Intel Xeon).", "RPBE single point on a slab in our DFT code, with a search for lower electronic states, 2 runs (175 to 178 atoms): 86 to 196 s each on 16 vCPUs (AMD EPYC, Intel Xeon).", "rev-vdW-DF2 force constants of an adsorbate by finite differences in our DFT code (178 atoms): 1,537 s on 16 vCPUs (Intel Xeon)."]}